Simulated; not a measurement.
{"formula": "Ag3(PF6)Cl2", "space_group": "C2/m", "property": "effective masses", "method": {"name": "r²SCAN without spin–orbit coupling or phonons, as the bare bands' conductivity masses, averaged over each edge's carriers at 300 K", "program": "The DFT code and BoltzTraP2 26.3.1", "known_error": "In our tests against HSE06 with spin–orbit coupling, r²SCAN's mean masses were 8% off for the electrons of 12 semiconductors and 13% off for the holes of nine, which were mostly too light."}, "notes": ["A carrier's mass is the harmonic mean over directions.", "The distance to the next band is the least at one k-point, among the states within 0.1 eV of the edge.", "Coordinates of k are in the reciprocal axes of the conventional cell.", "The remaining notes are on the crystal's structure and ground state.", "r²SCAN puts Cu's and Ag's filled d levels too high, so such a compound's gap is typically 1 to 2 eV too narrow, and can close."], "structure": {"cell": {"a": 13.391, "b": 6.497, "c": 4.567, "beta": 94.15}, "sites": [["Ag", "2a", 0, 0, 0], ["Ag", "4f", 0.25, 0.25, 0.5], ["P", "2d", 0, 0.5, 0.5], ["Cl", "4i", 0.1854, 0, 0.1247], ["F", "4i", 0.4144, 0, 0.7302], ["F", "8j", 0.0608, 0.323, 0.6894]], "relaxed_in": "r²SCAN", "starting_structure": "a calculated one from the Alexandria database"}, "values": {"electron_mass_mₑ": 0.54, "electron_masses_by_direction_mₑ": {"at 35° from the normal to the ab plane": 0.46, "along b": 0.57, "at 17° from [10−1]": 0.63}, "electron_density_of_states_mass_mₑ": 0.54, "effective_density_of_conduction_states_at_300_K_per_cm3": 1e+19, "conduction_bottom_at": "Γ", "distance_to_the_next_conduction_band_eV": 2.42, "hole_mass_mₑ": 1.4, "hole_masses_by_direction_mₑ": {"along b": 1.0, "at 19° from the normal to the ab plane": 1.3, "at 19° from a": 2.7}, "hole_density_of_states_mass_mₑ": 1.6, "effective_density_of_valence_states_at_300_K_per_cm3": 4.9e+19, "valence_top_at": "zone-boundary point k = (1, 0, −0.5)", "distance_to_the_next_valence_band_eV": 0.13}, "ground_state": {"method": "r²SCAN", "program": "dft", "energy_above_hull_meV_per_atom": 0, "magnetic_order": "none"}, "run_times": {"this_property": ["r²SCAN single point with band energies (12 atoms, 48 k-points, bands at 80 k-points): 11 s on 4 vCPUs (AMD EPYC).", "r²SCAN single point with band energies, 4 runs (12 atoms, 48 k-points): from 8 s (bands at 292 k-points) to 15 s (bands at 320 k-points) on 16 vCPUs (AMD EPYC), summing to 44 s.", "BoltzTraP2, band interpolation and Boltzmann transport (12 atoms, 4 bands, 593 irreducible k-points): 5 s on 4 vCPUs (Intel Xeon).", "Together these used 13 vCPU-minutes."]}}